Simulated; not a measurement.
{"formula": "CrNi9In2", "space_group": "P4/mmm", "property": "magnetic ground state among collinear orders", "method": {"name": "r²SCAN", "program": "dft", "known_error": "On metals of V to Ni other than oxides and halides in our tests, it told rightly whether a magnet has a net moment or is an antiferromagnet in 82 of 96, made strong magnets' net moments 14% too large on average, and gave moments to 13 of 22 that have no magnetic order. Its competing phases and elements may have used any of our builds. Put on one zero, their energies agreed within 0.13 meV per atom in nine of ten, but about one magnetic run in fifty ended in another state."}, "notes": ["The moments are spins alone, and a site's is that within a sphere whose radius is about 0.4 of its atom's shortest bond.", "A label such as Ni1 counts that element's sites, in the structure's order.", "The polarisation is averaged over about 0.1 eV.", "Moments that are too large can reverse the polarisation's sign, as they do in iron.", "r²SCAN puts the magnetic metals Cr, Fe and Co too low in energy beside many of their compounds, so one that has been made can seem unstable, most of all where that element is among its competing phases.", "In our tests r²SCAN made most magnetic metals' net moments too large, a few by over half. A weak moment can be several times too large, and even a large one may not be real."], "caution": "Some of these results are doubtful; see the notes after them.", "structure": {"cell": {"a": 3.643, "c": 10.877}, "sites": [["Cr", "1a", 0, 0, 0], ["Ni", "1c", 0.5, 0.5, 0], ["Ni", "2e", 0, 0.5, 0.5], ["Ni", "2h", 0.5, 0.5, 0.3278], ["Ni", "4i", 0, 0.5, 0.1531], ["In", "2g", 0, 0, 0.3281]], "relaxed_in": "r²SCAN", "starting_structure": "a guess, made by putting other elements into a structure that a learned potential had relaxed, and scaling its cell"}, "values": {"magnetic_order": "ferrimagnetic", "kind_of_order_is_decided_in_this_method": true, "net_moment_μB_per_formula_unit": 0.31, "magnetisation_T": 0.025, "site_moments_μB": {"Cr": 2.3, "Ni1": -0.29, "Ni2": -0.32, "Ni3": -0.26, "Ni4": -0.23}, "spin_polarisation_at_fermi_level_percent": 80, "list_of_orders": [{"order": "parallel spins on Cr with Ni1 and Ni2 opposed", "energy_meV_per_magnetic_atom": 0}, {"order": "spins opposed in none of the Cr–Cr pairs at 3.64 Å and half at 10.88 Å", "energy_meV_per_magnetic_atom": 19.9}, {"order": "spins opposed in none of the Cr–Cr pairs at 3.64 Å and all at 10.88 Å", "energy_meV_per_magnetic_atom": 30}, {"order": "parallel spins", "energy_meV_per_magnetic_atom": 64}, {"order": "spins opposed in all of the Cr–Cr pairs at 3.64 Å and none at 10.88 Å", "energy_meV_per_magnetic_atom": 66}]}, "ground_state": {"method": "r²SCAN", "program": "dft", "energy_above_hull_meV_per_atom": 54}, "notes_on_the_results": {"notes": ["By their coarse meshes of k-points, the list's energies can be several meV off.", "This is the lowest state found from nine collinear starts. The list's distances and energies, per Cr, are from rougher runs with fewer k-points, on the structure relaxed from parallel spins. With the two compared states relaxed and with the full k-points, the best other state of short period whose large spins aren't parallel (spins opposed in none of the pairs at 3.64 Å and all at 10.88 Å) lies 27 meV per Cr higher. An order that turns over less often, as with two layers up and two down, or unevenly, as with one spin in four, lies closer to parallel spins, at +13.5 meV per Cr with the full k-points, but isn't counted as the best other state. The list leaves out further states, from +73 up."]}}